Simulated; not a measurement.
{"formula": "C11H14N2OS", "space_group": "P-1", "property": "band gap", "method": {"name": "HSE06, without phonons or spin–orbit coupling, but for the values that name the coupling", "program": "dft", "known_error": "In our tests on crystals of molecules or rare-gas atoms, HSE06's gap was 2 to 4.6 eV narrower than our G₀W₀'s and 3.8 narrower than one measured band gap, though 0.3 above one edge of absorption."}, "notes": ["HSE06's band edges were sought on its k-mesh, at points where the ground state's bands lie at or near their edges, and where its own levels pointed to a narrower gap. So a place that symmetry doesn't fix is usually taken from those bands, and is only rough.", "Coordinates of k are in the reciprocal axes of the conventional cell."], "values": {"band_gap_eV": 4.12, "gap_type": "indirect, but nearly direct", "valence_top_at": "zone-boundary point k = (0.5, 0.5, 0)", "conduction_bottom_at": "near k = (0.14, 0.13, −0.33)", "least_direct_gap_eV": 4.15, "least_direct_gap_at": "zone-boundary point k = (0, 0, 0.5)", "band_gap_with_spin_orbit_eV": 4.12}, "structure": {"cell": {"a": 7.677, "b": 7.864, "c": 9.81, "alpha": 86.91, "beta": 77.47, "gamma": 65.31}, "sites": [["C", "2i", -0.0256, 0.2501, 0.429], ["C", "2i", 0.1123, 0.0642, 0.3573], ["C", "2i", 0.1382, 0.7453, 0.0055], ["C", "2i", 0.1514, 0.5732, 0.0562], ["C", "2i", 0.2639, 0.7536, 0.8827], ["C", "2i", 0.2901, 0.4064, 0.9858], ["C", "2i", 0.3024, 0.2224, 0.0424], ["C", "2i", 0.4048, 0.5901, 0.8095], ["C", "2i", 0.4152, 0.4181, 0.8624], ["C", "2i", 0.4599, 0.3997, 0.3226], ["C", "2i", 0.4659, 0.8462, 0.3041], ["H", "2i", -0.0215, 0.7174, 0.4825], ["H", "2i", 0.0288, 0.8723, 0.0625], ["H", "2i", -0.037, 0.3593, 0.3528], ["H", "2i", 0.0488, 0.5683, 0.1501], ["H", "2i", 0.1712, 0.7481, 0.5378], ["H", "2i", 0.1722, 0.2431, 0.1231], ["H", "2i", 0.2518, 0.8874, 0.8401], ["H", "2i", 0.3112, 0.1279, 0.9612], ["H", "2i", 0.2929, 0.7914, 0.2038], ["H", "2i", 0.3324, 0.0671, 0.4456], ["H", "2i", 0.3095, 0.4459, 0.3079], ["H", "2i", 0.4323, 0.1531, 0.0873], ["H", "2i", 0.4532, 0.4896, 0.4064], ["H", "2i", 0.4913, 0.7436, 0.6425], ["O", "2i", 0.0591, 0.978, 0.2874], ["N", "2i", 0.304, 1.0002, 0.372], ["N", "2i", 0.436, 0.7492, 0.2114], ["S", "2i", 0.3137, 0.2029, 0.6609]], "relaxed_in": "r²SCAN+rVV10", "starting_structure": "a measured one from the Crystallography Open Database"}, "ground_state": {"method": "r²SCAN+rVV10", "program": "dft", "energy_above_hull_meV_per_atom": 134, "band_gap_eV": 3.24, "magnetic_order": "none"}, "notes_on_the_results": {"notes": ["Spin–orbit coupling doesn't change the gap in r²SCAN on this structure, and so is taken not to change HSE06's.", "The remaining notes are on the crystal's structure and ground state.", "Its volume ends 10% smaller than in the measured structure from which it began. The calculation leaves out thermal and zero-point expansion."]}, "run_times": {"this_property": ["HSE06 single point with band energies (58 atoms, 12 k-points, bands at 7 k-points): 25 s on 16 vCPUs (AMD EPYC).", "r²SCAN single point, 2 runs (58 atoms): 6 s (18 k-points) and 15 s (80 k-points) on 16 vCPUs (AMD EPYC).", "r²SCAN single point with band energies, 2 runs (58 atoms, 18 k-points): 8 s (bands at 44 k-points) and 28 s (bands at 107 k-points) on 16 vCPUs.", "r²SCAN+SOC single point with band energies (58 atoms, 18 k-points, with a search for the band edges over many further k-points): 28 s on 16 vCPUs (Intel Xeon).", "Together these used 29 vCPU-minutes.", "Of these, the runs added for a study of the band edges with spin–orbit coupling (methods run: r²SCAN, r²SCAN+SOC) used 23 vCPU-minutes.", "A calculation may also rest on runs that weren't added for it."]}}